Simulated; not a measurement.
{"formula": "K2Te", "space_group": "Fm-3m", "property": "point defect", "of": {"defect": "N on Te's site"}, "method": {"name": "HSE06 supercell at one k-point, with the atoms held where r²SCAN+rVV10 left them after a search in PBEsol, and corrected for its size", "program": "VASP 6.6.1, with our DFT code for the band gap and the permittivities, and pydefect 0.10.1 for the correction"}, "notes": ["Charges from +3 to −1 were calculated, in a supercell of 48 atoms whose images lie 14.1 Å apart. There, at one mean-value k-point, away from Γ, VASP relaxed 19 defect structures with PBEsol, and then, with r²SCAN+rVV10, the best at each charge that the defect held. A relaxation stops, often at its first step in the second functional, once it is predicted to gain under 4 meV more in the first or 8 meV in the second, and that gain is counted. One that runs out of steps may have up to 50 meV left. The size correction (after Kumagai and Oba) uses a static permittivity of 5.4.", "The remaining notes are on the crystal's structure and ground state.", "The gap in r²SCAN+rVV10 is typically 20 to 30% too narrow, by our tests.", "With spin–orbit coupling a gap in r²SCAN+rVV10 is usually too narrow, so it needn't be nearer the real one than the gap without."], "caution": "Some of these results are doubtful; see the notes after them.", "values": {"host_band_gap_eV": 2.99, "stable_charges": [2, 0], "transition_levels": [{"charges": "+2/0", "above_valence_band_eV": 0.99, "below_conduction_band_eV": 2.0}]}, "structure": {"cell": {"a": 8.12}, "sites": [["K", "8c", 0.25, 0.25, 0.25], ["Te", "4a", 0, 0, 0]], "relaxed_in": "r²SCAN+rVV10", "starting_structure": "a measured one from the Crystallography Open Database"}, "ground_state": {"method": "r²SCAN+rVV10", "program": "our DFT code", "energy_above_hull_meV_per_atom": 0, "magnetic_order": "none"}, "notes_on_the_results": {"notes": ["VASP then ran HSE06 on four of the defect's structures and on the perfect cell, with the atoms held. Those are the states that were stable in r²SCAN or might become so, and the hybrid hasn't tested any other charge. The valence-band top is the perfect cell's highest level, moved by r²SCAN's step from its k-point to the true top, and the gap of 3.0 eV is HSE06's by our DFT code. These values leave out spin–orbit coupling, which narrows the ground state's gap by 0.21 eV.", "As the Fermi level rises through the gap, the defect's charge goes from +2 to 0. (+2/0) lies 0.99 eV above the valence-band top and 2.00 eV below the conduction-band bottom. It takes more than one electron at once (negative U), and there the charge +1 lies 0.10 eV higher. No negative state was found to be stable in the gap (though the crossing (0/−1) lies only 0.04 eV inside the conduction band).", "Counting from the valence-band top, the study from r²SCAN+rVV10's energies, in the same gap, has (+2/0) at 0.81 eV; (0/−1) at 2.81 eV.", "At a charge of 0, with one unpaired electron and 99% of the atoms' spin on one N, it has 8 K at 3.21 to 3.26 Å, where Te had 8 K at 3.52 Å. At a charge of +2, with one unpaired electron and 83% of the atoms' spin on one N, it has 1 Te at 2.03 Å and 2 K at 2.75 Å, where Te had 8 K at 3.52 Å (of which 6 K are now 5.42 to 7.06 Å away), and lies 4.6 Å off the site.", "At a charge of +2 it has moved so far that it is really an interstitial beside a vacancy. Only the nearest neighbours are listed, so longer bonds may be left out.", "HSE06 often makes so wide a gap too narrow, by a few tenths of an eV or, in the widest, by over 2 eV, so levels may lie further from one edge or both than is given, and one just inside the true gap may be missed.", "Another form of this crystal is 1 meV per atom lower, so this one may be unstable to a distortion that this supercell can't hold."], "on_the_method": {"known_error": "Only two deep acceptors' levels were checked, which were 0.06 and 0.13 eV deeper than measured."}}, "run_times": {"this_property": ["Our DFT code, r²SCAN single point, 2 runs (3 atoms): 4 s (4×4×4 k-mesh) and 4 s (7×7×7 k-mesh) on 4 vCPUs (AMD EPYC).", "Our DFT code, r²SCAN single point with band energies, 2 runs (3 atoms, 4×4×4 k-mesh): 3 s (bands at 12 k-points) and 4 s (bands at 33 k-points) on 4 vCPUs (AMD EPYC).", "Our DFT code, HSE06 single point with band energies (3 atoms, 4×4×4 k-mesh, bands at 1 k-point): 10 s on 16 vCPUs (AMD EPYC).", "Our DFT code, r²SCAN single point with band energies (3 atoms, 5×5×5 k-mesh, bands at 4 k-points): 5 s on 4 vCPUs (AMD EPYC).", "Our DFT code, r²SCAN DFPT Γ-point phonons, permittivity and Born charges with their ground state (3 atoms, 5×5×5 k-mesh, further k-points of its own for the field's response): 17 s on 4 vCPUs (AMD EPYC).", "pydefect, finite-size charge corrections, 23 runs: 1 to 3 s each on 4 vCPUs, summing to 47 s.", "Its runs, timed or not, include those on the perfect crystal, and the semilocal search for the defect's structures."]}}